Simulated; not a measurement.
{"formula": "Sr2VO4Cl", "space_group": "Pbcm", "property": "relaxed structure and formation energy", "method": {"name": "r²SCAN", "program": "dft", "known_error": "On oxides and halides in our tests, it missed measured formation enthalpies by 0.07 eV per atom and volumes by 1% on average. Its competing phases and elements may have used any of our builds. Put on one zero, their energies agreed within 0.13 meV per atom in nine of ten, but about one magnetic run in fifty ended in another state."}, "notes": ["A learned potential took the relaxation's first steps, and DFT finished it. No distortion of lower symmetry was looked for, except any that an order of spins or orbitals brings, so the crystal may be unstable against one.", "The hull is built from a list of measured and predicted phases of these elements, in the same method. Most of those were relaxed by a learned potential and then loosely by DFT, which in a few left the potential's cell as it was.", "In our tests the cohesive energies of 22 transition metals missed by 0.4 eV per atom on average, and a compound carries its elements' errors in proportion.", "A label such as Sr1 counts that element's sites, in the structure's order.", "The formation energy is relative to fcc Sr (ferromagnetic in r²SCAN, unlike the real metal; the moments lower that metal by about 8 meV per Sr atom), bcc V, O₂ molecules and Cl₂ molecules.", "Our list of phases has no other structure of this formula, so none was compared.", "In our tests on thirteen oxides of pentavalent V, the gap in r²SCAN was from 13% narrower than the measured one to 30% wider, and more often wider."], "structure": {"cell": {"a": 6.554, "b": 7.505, "c": 11.493}, "sites": [["Sr", "4c", 0.1242, 0.25, 0], ["Sr", "4d", 0.364, 0.5335, 0.25], ["V", "4c", 0.6272, 0.25, 0], ["O", "8e", 0.2168, 0.5738, 0.0293], ["O", "8e", 0.4716, 0.2259, 0.619], ["Cl", "4d", 0.0121, 0.8118, 0.25]], "relaxed_in": "r²SCAN", "before_relaxation": {"source": "a calculated one from the Materials Project", "space_group": "Pbcm", "cell": {"a": 6.652, "b": 7.59, "c": 11.647}, "sites": [["Sr", "4c", 0.1243, 0.25, 0], ["Sr", "4d", 0.3623, 0.5334, 0.25], ["V", "4c", 0.6279, 0.25, 0], ["O", "8e", 0.2148, 0.5727, 0.0296], ["O", "8e", 0.4717, 0.2259, 0.6197], ["Cl", "4d", 0.0071, 0.8082, 0.25]]}}, "values": {"formation_energy_eV_per_atom": -3.121, "energy_above_hull_meV_per_atom": 0, "cohesive_energy_eV_per_atom": 5.74, "band_gap_eV": 4.18, "gap_is_direct": true, "least_direct_gap_eV": 4.18, "density_g_per_cm3": 3.83, "volume_Å3_per_atom": 17.67, "magnetic_order": "none", "dimensions_of_bonding": 3, "is_polar": false, "nearest_neighbours_Å": {"V–O": 1.71, "Sr–O": 2.53, "Sr–Cl": 2.97}, "neighbours": {"Sr1": "6 O (2 at 2.53, 2 at 2.62 and 2 at 2.66 Å) and 2 Cl at 3.04 Å", "Sr2": "6 O (2 at 2.56, 2 at 2.59 and 2 at 2.73 Å) and 2 Cl at 2.97 and 3.11 Å", "V": "4 O (2 at 1.71 and 2 at 1.72 Å) [VO₄ tetrahedron, angles 106 to 116°]", "O1": "1 V at 1.71 Å and 3 Sr (1 at 2.53, 1 at 2.62 and 1 at 2.73 Å)", "O2": "1 V at 1.72 Å and 3 Sr (1 at 2.56, 1 at 2.59 and 1 at 2.66 Å)", "Cl": "4 Sr (1 at 2.97, 2 at 3.04 and 1 at 3.11 Å)"}, "shortest_distances_of_other_pairs_Å": {"Sr–V": 3.26, "Sr–Sr": 3.91}, "lowest_mixture_of_other_formulas": [{"formula": "Sr5V3O12Cl", "space_group": "P6_3/m", "share_of_atoms": 0.875, "formation_energy_eV_per_atom": -3.138, "structure_is_from": "the Materials Project"}, {"formula": "SrCl2", "space_group": "Fm-3m", "share_of_atoms": 0.125, "formation_energy_eV_per_atom": -2.853, "structure_is_from": "the Materials Project"}], "energy_above_that_mixture_meV_per_atom": -19}, "notes_on_the_results": {"notes": ["Through its 6 O and 2 Cl, each Sr shares faces with 2 Sr, edges with 4 Sr and 2 V, and corners with 4 Sr and 2 V. Through its 4 O, V shares edges with 4 Sr, and corners with 4 Sr.", "The relaxed crystal is itself among the listed phases, one from the Materials Project, and the Materials Project or the COD lists a sample in its space group.", "No moments survive from a start with parallel spins.", "The band gap is direct, at the zone-boundary point k = (0.5, 0, 0). Here k is in the reciprocal axes of the conventional cell."]}, "run_times": {"relaxation_and_ground_state": ["The learned potential PET-OMat, first guess at the structure, which DFT may not use (32 atoms): 9 s on 4 vCPUs (Intel Xeon).", "r²SCAN single point (32 atoms, 18 k-points, spin-polarised): 31 s on 4 vCPUs (AMD EPYC).", "r²SCAN single point (32 atoms, 90 k-points): 13 s on 16 vCPUs (AMD EPYC).", "r²SCAN relaxation (32 atoms, 18 k-points, 6 steps): 20 s on 16 vCPUs (AMD EPYC).", "r²SCAN single point with band energies, 3 runs (32 atoms, 18 k-points): from 11 s (bands at 15 k-points) to 25 s (bands at 56 k-points) on 16 vCPUs (AMD EPYC), summing to 48 s.", "Together these used 24 vCPU-minutes."]}}